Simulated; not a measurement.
{"formula": "CdIn2S4", "space_group": "Fd-3m", "property": "the electronic and static permittivities, Born charges and optical vibrations at Γ", "method": {"name": "the dielectric response, starting from the crystal as relaxed in revPBE", "program": "our DFT code", "run_in": "revPBE", "as_run": ["Our DFT code calculated the response to a field and the vibrations at Γ by perturbation theory in revPBE, for the relaxed crystal. The k-mesh may be coarse for the vibrations. It wasn't refined further, since a small error in their forces would change the static permittivity by under 4%."], "by_quantity": ["birefringence: revPBE, of the electrons alone, at long wavelengths; in size", "refractive index: revPBE, of the electrons alone, at long wavelengths"], "in_general": "Perturbation theory gives the electronic permittivity and, except in most magnets, the Born charges. Where it can't take the ground state's functional, another stands in. Harmonic vibrations give the ions' part. Against measurements, r²SCAN's electronic permittivity was typically 5% off (HSE06's 2%), at worst 31% high or 66% low, and the top frequency 3%. Across 120 crystals, r²SCAN's static permittivity was typically 4% off below 20, and 21% above. Our DFT code gives the electrons' response and force constants. A repeat uses VASP. Our own scripts take slopes where runs give only forces or Berry phases, impose symmetry and sum rules, find the modes, and apply Gonze and Lee's formulas.", "caveats": ["In our tests r²SCAN's ε∞ was 7% above measurement in GaAs, but 29% in Cu₂O, whose band edge has d states.", "It is calculated as a normal spinel, with all the Cd on the tetrahedral sites. Real samples can be partly inverted."]}, "notes": ["Our DFT code calculated the response to a field and the vibrations at Γ by perturbation theory in revPBE, for the relaxed crystal. The k-mesh may be coarse for the vibrations. It wasn't refined further, since a small error in their forces would change the static permittivity by under 4%."], "caution": "Some of these results are doubtful; see the notes after them.", "values": {"electronic_permittivity": 7.22, "static_permittivity": 14.8, "refractive_index": 2.686, "birefringence": 0, "lowest_optical_vibration_at_Γ_in_cm⁻¹": 51, "highest_vibration_at_Γ_without_the_longitudinal_shift_in_cm⁻¹": 326, "highest_vibration_at_Γ_with_the_longitudinal_shift_in_cm⁻¹": 326}, "structure": {"origin_choice": 2, "cell": {"a": 11.105}, "sites": [["Cd", "8a", 0.125, 0.125, 0.125], ["In", "16d", 0.5, 0.5, 0.5], ["S", "32e", 0.2599, 0.2599, 0.2599]], "relaxed_in": "revPBE", "starting_structure": "a measured one from the Crystallography Open Database"}, "notes_on_the_results": {"notes": ["Electronic permittivity ε∞, with the ions held: 7.22. Well below the gap and above the vibrations, the mean gives a refractive index of 2.686. In revPBE, whose gaps are usually too narrow, the least direct gap is only 1.11 eV, so the index and the figures that follow from it may be too large. In our tests r²SCAN's ε∞ was 7% above measurement in GaAs, but 29% in Cu₂O, whose band edge has d states.", "Born charges in e, as means over directions: Cd +2.66, In +3.47 (principal values +3.00, +3.00 and +4.41), S −2.40 (principal values −2.91, −2.15 and −2.15).", "Static permittivity, with the ions free and the cell held: 14.8. Of the 7.54 that the ions add to the mean, 5.72 comes from the vibration at 194 cm⁻¹ (kinetic energy 68% S and 32% In), 0.91 from that at 157 cm⁻¹ (66% In and 28% Cd) and 0.74 from that at 267 cm⁻¹ (87% S and 11% In). The lowest vibration that adds 0.1 or more is at 65 cm⁻¹ (46% Cd, 43% In and 11% S), and adds 0.17. The polar vibrations' mean frequency, weighted by what each adds and taken over inverse squares, is 178 cm⁻¹.", "Optical vibrations at Γ, without the longitudinal shift, in cm⁻¹: 51 (×3), 65* (×3), 74 (×2), 86 (×3), 157* (×3), 160 (×3), 173 (×2), 176, 194* (×3), 206 (×3), 215 (×3), 254 (×2), 267* (×3), 274 (×3), 322, 326. Those marked * are infrared-active. The lowest one's kinetic energy is 89% In and 11% S, and the highest one's 100% S. With the field that a long polar wave brings, the polar vibrations reach 301 cm⁻¹ at most, so the highest frequency is still the 326 of one that isn't polar."], "on_the_method": {"caveats": ["In revPBE, whose gaps are usually too narrow, the least direct gap is only 1.11 eV, so the index and the figures that follow from it may be too large."]}}, "run_times": {"this_calculation": ["Our DFT code, revPBE DFPT Γ-point phonons, permittivity and Born charges with their ground state (14 atoms, 4×4×4 k-mesh, 8×8×8 k-mesh for the field's response in a reduced basis): 2.0 min on 16 vCPUs (AMD EPYC)."]}}